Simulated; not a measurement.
{"formula": "Cs3Ag2UBr9", "space_group": "P-3m1", "property": "relaxed structure and formation energy", "method": {"name": "r²SCAN+U (U = 1 eV on uranium)", "program": "dft", "known_error": "On oxides and halides of Ce and uranium in our tests, it missed measured formation enthalpies by 0.04 eV per atom on average."}, "notes": ["A learned potential took the relaxation's first steps, and DFT finished it. No distortion of lower symmetry was looked for, except any that an order of spins or orbitals brings, so the crystal may be unstable against one.", "The values with spin–orbit coupling rest on a further run, with no atom moved and the spins started along c. All the others leave it out.", "The hull is built from a list of measured and predicted phases of these elements, in the same method. Most of those were relaxed by a learned potential and then loosely by DFT, which in a few left the potential's cell as it was.", "The energies of the metals with a U, and of O₂, F₂ and Cl₂, each have a shift that is fitted to measured formation enthalpies.", "A label such as Cs1 counts that element's sites, in the structure's order.", "Our list of phases has no other structure of this formula, so none was compared.", "The moments on uranium are the spins alone, without the orbital moment, which opposes the spin and is usually as large or larger. The real moments on uranium, and their order, may be quite different, or they may vanish.", "Uranium has no stable isotope, so this crystal is radioactive.", "Its gap is called direct or indirect in the zone of the magnetic cell, which is twice as large as the crystal's primitive cell and folds its bands.", "The formation energy isn't corrected for spin–orbit coupling.", "In our tests on UO₂, CeO₂ and CeF₃, the gap in r²SCAN+U was about 1 to 3 eV too narrow (against the measured gaps in Chen and Kaltsoyannis, J. Phys. Chem. C 126, 11426, 2022; Lukens et al., Chemical Science, 2023; and Itoh et al., Journal of Luminescence, 2009).", "With spin–orbit coupling a gap in r²SCAN+U is usually too narrow, so it needn't be nearer the real one than the gap without.", "r²SCAN+U can choose the wrong magnetic order, or give one to a crystal that really has none."], "caution": "Some of these results are doubtful; see the notes after them.", "values": {"formation_energy_eV_per_atom": -1.519, "energy_above_hull_meV_per_atom": 27, "band_gap_eV": 0.74, "gap_is_direct": false, "least_direct_gap_eV": 0.79, "density_g_per_cm3": 4.76, "volume_Å3_per_atom": 36.58, "magnetic_order": "antiferromagnetic", "kind_of_order_is_decided_in_this_method": true, "net_moment_μB_per_formula_unit": 0.0, "band_gap_with_spin_orbit_eV": 0.61, "dimensions_of_bonding": 3, "is_polar": false, "nearest_neighbours_Å": {"Ag–Br": 2.72, "U–Br": 2.79, "Cs–Br": 3.68}, "neighbours": {"Cs1": "12 Br (6 at 4.00 and 6 at 4.05 Å) [CsBr₁₂ cuboctahedron]", "Cs2": "12 Br (3 at 3.68, 6 at 4.03 and 3 at 4.38 Å) and 1 Ag at 4.29 Å [CsBr₁₂ cuboctahedron]", "Ag": "6 Br (3 at 2.72 and 3 at 3.02 Å) [AgBr₆ octahedron, uneven bonds, angles 84 to 95°]", "U": "6 Br at 2.79 Å [UBr₆ octahedron]", "Br1": "2 Ag at 2.72 Å (180° apart) and 4 Cs (2 at 3.68 and 2 at 4.00 Å)", "Br2": "1 U at 2.79 Å, 1 Ag at 3.02 Å and 4 Cs (2 at 4.03, 1 at 4.05 and 1 at 4.38 Å)"}, "lowest_mixture_of_other_formulas": [{"formula": "Cs2UBr6", "space_group": "I4/mmm", "share_of_atoms": 0.6, "formation_energy_eV_per_atom": -1.912, "structure_is_from": "the Materials Project"}, {"formula": "CsAgBr2", "space_group": "P4/nmm", "share_of_atoms": 0.267, "formation_energy_eV_per_atom": -1.266, "structure_is_from": "the Materials Project"}, {"formula": "AgBr", "space_group": "Fm-3m", "share_of_atoms": 0.133, "formation_energy_eV_per_atom": -0.456, "structure_is_from": "the Materials Project"}], "energy_above_that_mixture_meV_per_atom": 27}, "structure": {"cell": {"a": 7.993, "c": 9.919}, "sites": [["Cs", "1a", 0, 0, 0], ["Cs", "2d", "1/3", "2/3", 0.2886], ["Ag", "2d", "1/3", "2/3", 0.8556], ["U", "1b", 0, 0, 0.5], ["Br", "3e", 0.5, 0, 0], ["Br", "6i", 0.1648, 0.8352, 0.6625]], "relaxed_in": "r²SCAN+U (U = 1 eV on uranium)", "before_relaxation": {"source": "a calculated one from the Alexandria database", "space_group": "P-3m1", "cell": {"a": 8.105, "c": 10.041}, "sites": [["Cs", "1a", 0, 0, 0], ["Cs", "2d", "1/3", "2/3", 0.2866], ["Ag", "2d", "1/3", "2/3", 0.8594], ["U", "1b", 0, 0, 0.5], ["Br", "3e", 0.5, 0, 0], ["Br", "6i", 0.1629, 0.8371, 0.6598]]}}, "notes_on_the_results": {"notes": ["Through its 6 Br, Ag shares corners with 3 Ag (Ag–Br–Ag 180°) and 3 U. Through its 6 Br, U shares corners with 6 Ag. That count leaves out Cs.", "The formation energy is relative to bcc Cs, fcc Ag, uranium's fitted energy and solid Br₂.", "The spins lie 8.0 Å or more apart and hardly couple, so they would be paramagnetic at all but the lowest temperatures.", "Occupations of the f shells' natural orbitals, out of 1 for each spin, with U = 1 eV on uranium: U, majority 1.00 × 2, 0.17 × 2, 0.07, 0.04 × 2 and minority 0.09 × 2, 0.08, 0.04 × 2, 0.03, 0.00. These 5f orbitals are found without spin–orbit coupling, which would mix them, so the real states are combinations of them.", "The electrons with a U may settle in several states, and this is the lowest that a search found in this cell.", "Its band edges weren't searched for again with spin–orbit coupling, so its gap with that may be too wide."]}, "run_times": {"relaxation_and_ground_state": ["The learned potential PET-OMat, first guess at the structure, which DFT may not use (15 atoms): 9 s on 4 vCPUs (AMD EPYC).", "r²SCAN+U single point, 9 runs (15 atoms): from 30 s (36 k-points, light settings) to 22 min (18 k-points, spin-polarised) on 4 vCPUs (Intel Xeon), summing to 60 min.", "r²SCAN+U single point, 6 runs (spin-polarised): from 22 s (30 atoms, 9 k-points, light settings) to 80 s (30 atoms, 24 k-points, light settings) on 16 vCPUs (Intel Xeon), summing to 4.8 min.", "r²SCAN+U search for the lowest filling of the orbitals, 2 runs (spin-polarised, light settings): 68 s (30 atoms, 4 k-points) and 1.8 min (15 atoms, 9 k-points) on 4 vCPUs (Intel Xeon).", "r²SCAN+U relaxation, 5 runs (spin-polarised): from 55 s (15 atoms, 36 k-points, 2 steps) to 4.9 min (30 atoms, 72 k-points, 2 steps) on 16 vCPUs (Intel Xeon), summing to 11 min.", "r²SCAN+U single point with band energies, 3 runs (30 atoms, spin-polarised): from 89 s (16 k-points, bands at 10 k-points) to 8.0 min (72 k-points, bands at 65 k-points) on 16 vCPUs (Intel Xeon), summing to 14 min.", "r²SCAN+U+SOC single point with band energies (30 atoms, 16 k-points, bands at 10 k-points): 25 min on 16 vCPUs (Intel Xeon).", "Together these used 19 vCPU-hours."]}}